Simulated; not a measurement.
{"formula": "Sr5ZrTi4O15", "space_group": "P4/mmm", "property": "band gap", "method": {"name": "HSE06, without phonons or spin–orbit coupling, but for the values that name the coupling", "program": "dft", "known_error": "In our tests on 25 oxides of early transition metals to which it gave 2 to 4 eV, HSE06 missed the measured gap, mostly an edge of absorption, by 0.4 eV on average, and was usually too wide."}, "notes": ["Whether the gap is direct is left open, since the calculated cell is nearly 5 copies of a smaller one, whose bands it folds together."], "caution": "The crystal's structure or ground state is in some doubt; see the notes after the results.", "values": {"band_gap_eV": 3.31, "gap_type": null, "least_direct_gap_eV": null, "band_gap_with_spin_orbit_eV": 3.3}, "measured": ["Measured on SrTi0.8Zr0.2O3 (alloy, Pm-3m): band gap 3.19 eV (nanostructure, UV-visible absorption onset)."], "structure": {"cell": {"a": 3.969, "c": 19.724}, "sites": [["Sr", "1a", 0, 0, 0], ["Sr", "2g", 0, 0, 0.1958], ["Sr", "2g", 0, 0, 0.3911], ["Zr", "1d", 0.5, 0.5, 0.5], ["Ti", "2h", 0.5, 0.5, 0.0982], ["Ti", "2h", 0.5, 0.5, 0.2949], ["O", "1c", 0.5, 0.5, 0], ["O", "2e", 0, 0.5, 0.5], ["O", "2h", 0.5, 0.5, 0.1962], ["O", "2h", 0.5, 0.5, 0.3923], ["O", "4i", 0, 0.5, 0.0981], ["O", "4i", 0, 0.5, 0.2947]], "relaxed_in": "r²SCAN", "starting_structure": "a calculated one from the Materials Project"}, "ground_state": {"method": "r²SCAN", "program": "dft", "energy_above_hull_meV_per_atom": 29, "band_gap_eV": 2.23, "magnetic_order": "none"}, "notes_on_the_results": {"notes": ["The gap with spin–orbit coupling is HSE06's, less the 0.01 eV that the coupling takes from the gap in r²SCAN on this structure.", "The remaining notes are on the crystal's structure and ground state.", "Another structure of this formula, one from the Materials Project in space group R-3m, lies 14 meV per atom below the crystal."]}, "run_times": {"this_property": ["HSE06 single point with band energies (25 atoms, 36 k-points, bands at 3 k-points): 27 s on 16 vCPUs (AMD EPYC).", "r²SCAN+SOC single point with band energies (25 atoms, 32 k-points, with a search for the band edges over many further k-points): 20 s on 16 vCPUs (AMD EPYC).", "Together these used 13 vCPU-minutes.", "Of these, the runs added for a study of the band edges with spin–orbit coupling (methods run: r²SCAN+SOC) used 5.3 vCPU-minutes.", "A calculation may also rest on runs that weren't added for it."]}}